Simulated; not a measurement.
{"formula": "TlPaTiO5", "space_group": "C2/c", "property": "spin–orbit splittings at the band edges", "method": {"name": "r²SCAN with spin–orbit coupling", "program": "dft", "known_error": "In our tests on 11 semiconductors with no atom heavier than tellurium, r²SCAN's split-off energies were typically 5% under the measured ones (in Carrier and Wei, arXiv:cond-mat/0403409), while its gaps are usually too narrow, and its spin splittings have had only one test against measurement (Sakano et al., arXiv:1205.3005)."}, "notes": ["The bands, and so the gap, were made self-consistent with spin–orbit coupling, with no atom moved.", "The crystal has an inversion, which with time reversal keeps every level twofold, so no band's spins are split.", "The remaining notes are on the crystal's structure and ground state.", "Few compounds of Pa have been made, so a missing competing phase is likelier than usual.", "Where empty 5f levels set the gap, that in r²SCAN can be far narrower than a hybrid functional's, and we haven't tested it against measurement.", "With spin–orbit coupling a gap in r²SCAN is usually too narrow, so it needn't be nearer the real one than the gap without."], "caution": "Some of these results are doubtful; see the notes after them.", "values": {"r²SCAN_gap_without_the_coupling_eV": 3.23, "r²SCAN_gap_with_the_coupling_eV": 3.09, "valence_top_at": "Γ", "conduction_bottom_at": "Γ", "valence_spin_splitting_meV": 0, "valence_spin_splitting_coefficient_α_eV_Å": 0, "conduction_spin_splitting_meV": 0, "conduction_spin_splitting_coefficient_α_eV_Å": 0}, "structure": {"cell": {"a": 7.589, "b": 9.993, "c": 8.116, "beta": 115.79}, "sites": [["Tl", "4e", 0, 0.3309, 0.25], ["Pa", "4a", 0, 0, 0], ["Ti", "4e", 0, 0.6883, 0.25], ["O", "4e", 0, 0.0636, 0.25], ["O", "8f", 0.0828, 0.2032, 0.6147], ["O", "8f", 0.1981, 0.4214, 0.8951]], "relaxed_in": "r²SCAN", "starting_structure": "a calculated one from the Alexandria database"}, "ground_state": {"method": "r²SCAN", "program": "dft", "energy_above_hull_meV_per_atom": 37, "magnetic_order": "none"}, "notes_on_the_results": {"notes": ["Without the coupling, the conduction edge at Γ has three levels within 254 meV. With it, the second pair of levels there lies 143 meV higher than the first, and the third 405 meV higher. The closest fit to one threefold level has a split-off energy of 278 meV, with the reverse of the coupling's sign in p orbitals. That doesn't count as a value, since they may be unrelated f levels of Pa.", "Without the coupling, the valence edge isn't a threefold level that lies clear of the other bands, so it gets no split-off energy."]}, "run_times": {"this_property": ["r²SCAN+SOC single point with band energies (16 atoms, 36 k-points, with a search for the band edges over many further k-points): 26 s on 16 vCPUs (Intel Xeon)."]}}